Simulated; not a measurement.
{"formula": "SrHTe", "space_group": "R3m", "property": "refractive index and optical absorption", "method": {"name": "r²SCAN+rVV10 by independent particles, moved to HSE06's gap, without excitons, local fields, phonons or spin–orbit coupling", "program": "dft", "known_error": "In our tests on 54 crystals with direct gaps over 1.2 eV, it missed the refractive index measured below the gap by 3% on average, while Abbe numbers were about a quarter too high, and absorption near the edge was often only half the measured."}, "notes": ["If p, d or f levels of Te form a band edge, spin–orbit coupling mixes them, which can shrink the spread between polarisations.", "The onsets share the error of HSE06's gap. In our tests on 150 semiconductors to which it gave 1 to 4 eV, HSE06 missed the measured gap by 0.3 eV on average, and was up to about 1 eV too narrow in ionic ones.", "The remaining notes are on the crystal's structure and ground state.", "The gap in r²SCAN+rVV10 is typically 20 to 30% too narrow, by our tests.", "With spin–orbit coupling a gap in r²SCAN+rVV10 is usually too narrow, so it needn't be nearer the real one than the gap without."], "caution": "Some of these results are doubtful; see the notes after them.", "structure": {"cell": {"a": 4.638, "c": 24.49}, "sites": [["Sr", "3a", 0, 0, 0], ["Sr", "3a", 0, 0, 0.1692], ["H", "3a", 0, 0, 0.322], ["H", "3a", 0, 0, 0.3534], ["Te", "3a", 0, 0, 0.5825], ["Te", "3a", 0, 0, 0.7542]], "relaxed_in": "r²SCAN+rVV10", "starting_structure": "a calculated one from the Alexandria database"}, "values": {"refractive_index_at_long_wavelengths": 2.36, "electronic_permittivity": 5.55, "refractive_index_at_589_nm": 2.52, "refractive_index_at_589_nm_by_polarisation": {"across c": 2.49, "along c": 2.57}, "birefringence_at_long_wavelengths": 0.06, "birefringence_at_589_nm": 0.075, "abbe_number": 11, "onset_of_direct_absorption_at_1_per_μm_eV": 3.61, "onset_above_band_gap_eV": 0.53, "onset_of_direct_absorption_at_10_per_μm_eV": 3.69, "direct_absorption_at_589_nm_per_μm": 0, "efficiency_of_an_ideal_solar_cell_0.5_μm_thick_by_direct_absorption_percent": 0.8}, "ground_state": {"method": "r²SCAN+rVV10", "program": "dft", "energy_above_hull_meV_per_atom": 51, "magnetic_order": "none"}, "notes_on_the_results": {"notes": ["Every transition is moved up by 0.38 eV, which makes the least direct gap 3.53 eV, as in HSE06. The band gap in HSE06 is 3.08 eV, and without phonons nothing is absorbed between the two.", "The transition across r²SCAN+rVV10's least direct gap, at Γ, is allowed: its Kane energy 2|p|²/m is 1.65 eV, as a mean over polarisations (0.00 across c and 4.9 along c).", "Some polarisation reaches 1 per μm at 3.54 eV, and at 3.67 eV all of them do, a spread of 0.12 eV. By axis, it is first reached at 3.67 eV across c and 3.54 eV along c.", "Up to 11 eV, the mean ε₂, smoothed by 0.1 eV, has a peak of 11 at 5.3 eV.", "Sunlight (AM1.5G) offers 1.4 mA/cm² above the band gap of 3.08 eV, of which a film 500 nm thick on a mirror, with no reflection at its front, absorbs 0.3 by direct transitions. With only the radiative loss of a perfect absorber with that gap, a film's efficiency would be 0.8%. With so indirect a gap a real film also absorbs with a phonon's help, as silicon does, and could be far more efficient.", "Spin–orbit coupling, which is left out, narrows the least direct gap by 0.21 eV, and may move the onsets by as much."]}, "run_times": {"this_property": ["HSE06 single point with band energies (6 atoms, 64 k-points, bands at 4 k-points): 14 s on 16 vCPUs (Intel Xeon).", "r²SCAN+rVV10 single point with independent-particle optics (6 atoms, 108 k-points, 66 bands, k·p interpolation between the k-points): 39 s on 4 vCPUs (Intel Xeon).", "r²SCAN+rVV10 single point with independent-particle optics (6 atoms, 108 k-points, 1 k-point for the optics, 23 empty bands): 27 s on 4 vCPUs (Intel Xeon).", "Together these used 8.1 vCPU-minutes."]}}